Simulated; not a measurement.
{"formula": "CaRh3SnGe", "space_group": "P-6m2", "property": "Bader charges", "method": {"name": "r²SCAN, with Bader's analysis of the density", "program": "our DFT code", "known_error": "In our tests on over 100 crystals, our DFT code's and VASP's mean charges of an element differed by 0.01 e in the median, and by about 0.3 e at most, in perchlorates, where our DFT code's match a calculation with all the electrons."}, "notes": ["A Bader charge is not an oxidation state: in a salt it's usually smaller, and in an alloy it also counts how the atoms share the space.", "Our own script averages the atoms' charges, and gives any maximum of the density on a bond between two like atoms of a non-metal or metalloid to those atoms.", "Electrons between the atoms, as in an electride, count as an atom's unless the density has a maximum there.", "The values leave out spin–orbit coupling."], "structure": {"cell": {"a": 5.753, "c": 3.863}, "sites": [["Ca", "1a", 0, 0, 0], ["Rh", "3k", 0.5073, 0.4927, 0.5], ["Sn", "1c", "1/3", "2/3", 0], ["Ge", "1e", "2/3", "1/3", 0]], "relaxed_in": "r²SCAN", "starting_structure": "a calculated one from the Open Quantum Materials Database"}, "values": {"mean_charges_e": {"Ca": 1.46, "Rh": -0.69, "Sn": 0.42, "Ge": 0.18}, "mean_basin_volumes_Å3": {"Ca": 14.4, "Rh": 20.9, "Sn": 18.1, "Ge": 15.4}}, "ground_state": {"method": "r²SCAN", "program": "our DFT code", "energy_above_hull_meV_per_atom": 44, "magnetic_order": "none"}, "run_times": {"this_property": ["Our DFT code, r²SCAN single point with Bader charges (6 atoms, 1,053 k-points): 17 s on 4 vCPUs (AMD EPYC)."]}}